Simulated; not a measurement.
{"formula": "Y6Al2SiS14", "space_group": "P3", "property": "large polarons", "method": {"name": "r²SCAN, by Fröhlich's model and Feynman's solution of it, from the band masses, the Born charges and the vibrations at Γ", "program": "dft", "known_error": "In our tests on six simple semiconductors and halides, the electrons' coupling lay within 20% of the value that follows from measurements in five (listed by Devreese, arXiv:cond-mat/0004497) and was half of it in CuCl (whose measured phonon we took from memory), and holes, edges of d or f bands and compounds of Pb, Bi or Po weren't tested."}, "notes": ["Masses are in electron masses, at the polar phonons' energy from each band edge, and α is the Fröhlich coupling. The model leaves out short-range forces, which can trap a carrier whatever its α.", "Here k is in the reciprocal vectors of the cell that is given.", "The remaining notes are on the crystal's structure and ground state.", "The gap in r²SCAN is typically 20 to 30% too narrow, by our tests."], "caution": "Some of these results are doubtful; see the notes after them.", "structure": {"cell": {"a": 9.699, "c": 5.924}, "sites": [["Y", "3d", 0.1132, 0.2986, 0], ["Y", "3d", 0.4729, 0.4383, 0.513], ["Al", "1a", 0, 0, 0.5845], ["Al", "1b", "1/3", "2/3", 0.6898], ["Si", "1c", "2/3", "1/3", 0.0895], ["S", "1a", 0, 0, 0.2114], ["S", "1c", "2/3", "1/3", 0.7319], ["S", "3d", 0.0981, 0.5684, 0.9243], ["S", "3d", 0.1862, 0.4243, 0.4586], ["S", "3d", 0.2417, 0.146, 0.7403], ["S", "3d", 0.4373, 0.1893, 0.2344]], "relaxed_in": "r²SCAN", "starting_structure": "a calculated one from the Materials Project"}, "values": {"electron_frohlich_coupling": null, "electron_polaron_binding_meV": null, "electron_polaron_mass_m_e": null, "hole_frohlich_coupling": null, "hole_polaron_binding_meV": null, "hole_polaron_mass_m_e": null, "mean_longitudinal_polar_phonon_meV": 37}, "ground_state": {"method": "r²SCAN", "program": "dft", "energy_above_hull_meV_per_atom": 5, "magnetic_order": "none"}, "notes_on_the_results": {"notes": ["ε∞ is 6.34 and ε₀ is 16.0, and 1/ε∞ − 1/ε₀, as a mean over directions, is 0.0952. The longitudinal polar modes that screen most lie between 20 and 62 meV. One mean stands for them only roughly.", "Electrons, at a point near k = (0.29, 0.33, 0.41): the conductivity mass is 1.4, and α uses ⟨√m⟩² = 1.4. Summed over the polar modes, α is 2.23, and with a mean phonon of 37 meV the length √(ħ/2mω) is 8.5 Å. The polaron is bound by 84.9 meV, and its mass is 2.2. None of these numbers for the electrons counts as a value, since in r²SCAN another valley at a point near k = (0.67, −0.33, 0.06), or a flat stretch of the band, lies within 0.05 eV of their edge, and the model leaves that out.", "Holes, at Γ: the conductivity mass is 1.4, and α uses ⟨√m⟩² = 1.3, over 2 bands. Summed over the polar modes, α is 2.21, and with a mean phonon of 36 meV the length √(ħ/2mω) is 8.8 Å. The polaron is bound by 82.5 meV, and its mass is 2.2. The bands' mixing, which is left out, would make the polaron heavier. By direction and band, the masses run from about 0.31 to 12 or more, so one mass stands for them only roughly. None of these numbers for the holes counts as a value, since in r²SCAN another valley at a point near k = (0, 0, 0.42), or a flat stretch of the band, lies within 0.05 eV of their edge, and the model leaves that out."]}, "run_times": {"this_property": ["r²SCAN DFPT Γ-point phonons, permittivity and Born charges with their ground state (23 atoms, 24 k-points, further k-points of its own for the field's response): 58 s on 16 vCPUs (AMD EPYC).", "r²SCAN single point with band energies, 2 runs (23 atoms, 24 k-points): 25 s (bands at 77 k-points) and 82 s (bands at 393 k-points) on 16 vCPUs (AMD EPYC).", "r²SCAN single point with band energies, 3 runs (23 atoms, 24 k-points): from 17 s (bands at 1 k-point) to 20 s (bands at 7 k-points) on 4 vCPUs (AMD EPYC), summing to 55 s.", "Together these used 48 vCPU-minutes."]}}